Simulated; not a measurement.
{"material": "amorphous Zn₄₆In₂₀Ga₁₇Si₁₇ oxide", "nominal_atomic_percent": {"Ga": 7.22, "In": 8.49, "O": 57.54, "Si": 7.22, "Zn": 19.53}, "how_its_cells_were_made": "The learned potential PET-MAD-S 1.6 cooled 6 melts of about 102 atoms (starting temperature 2900 to 3500 K) at 63 to 77 K/ps, with its pressure corrected to DFT's, to 45% of their starting temperature, and then to 300 K in a few ps. VASP, in r²SCAN+rVV10 without spin, then relaxed each glass's atoms and volume at 0 K. Springs kept the hot anions from pairing. So fast a quench leaves more disorder than a real glass has, and the composition may really crystallise or unmix.", "cell": "Number 6 of 6. One cell's values scatter about the glass's.", "atoms_in_the_cell": {"Ga": 7, "In": 9, "O": 60, "Si": 8, "Zn": 20}, "structure": {"method": "A learned potential's quench, last relaxed in r²SCAN+rVV10 by our DFT code.", "cubic_cell_side_angstrom": 10.773, "positions_angstrom": {"Ga": [[10.75, 5.58, 0.61], [5.4, 0.45, 3.94], [2.86, 1.95, 3.2], [2.37, 5.39, 2.98], [8.37, 3.49, 8.03], [8.22, 8.92, 7.36], [1.08, 8.23, 2.02]], "In": [[5.94, 1.3, 7.22], [5.25, 6.94, 7.05], [3.01, 8.72, 9.61], [8.36, 5.81, 3.09], [4.97, 0.93, 0.43], [9.68, 10.58, 1.84], [0.01, 2.92, 2.47], [5.29, 3.57, 9.3], [7.09, 9.0, 1.87]], "O": [[3.86, 1.3, 4.56], [5.37, 9.58, 3.1], [4.14, 7.91, 5.34], [7.2, 4.29, 3.98], [9.77, 0.42, 9.25], [1.62, 2.93, 6.1], [10.74, 9.2, 3.04], [5.47, 5.74, 5.31], [7.92, 1.71, 7.65], [8.91, 9.05, 0.69], [7.1, 7.47, 9.97], [7.14, 3.52, 1.3], [2.13, 3.6, 2.66], [5.57, 3.17, 5.92], [2.45, 7.03, 8.39], [1.69, 8.71, 5.81], [9.6, 8.32, 8.4], [9.88, 1.9, 5.59], [8.69, 2.09, 3.12], [6.09, 1.4, 2.38], [6.81, 7.16, 2.75], [1.09, 1.53, 3.89], [2.1, 4.36, 8.81], [6.08, 1.55, 9.54], [6.06, 9.74, 0.15], [4.64, 3.86, 3.58], [1.7, 1.73, 9.79], [3.29, 0.67, 1.9], [3.53, 10.63, 10.12], [3.07, 5.78, 10.66], [5.53, 5.57, 0.55], [1.02, 6.36, 1.99], [8.95, 5.84, 1.08], [9.29, 6.93, 4.64], [2.04, 6.32, 4.61], [4.21, 2.33, 7.88], [10.72, 5.8, 6.85], [4.95, 8.32, 8.72], [8.31, 4.35, 6.45], [10.07, 3.24, 8.59], [10.77, 6.72, 10.01], [9.05, 9.96, 6.09], [3.36, 10.55, 7.1], [8.24, 10.05, 3.33], [0.21, 1.23, 1.22], [7.26, 7.48, 6.78], [2.55, 8.49, 3.25], [7.09, 9.83, 8.54], [4.2, 3.04, 0.29], [10.11, 4.48, 3.72], [6.47, 0.45, 5.41], [1.3, 9.17, 0.4], [0.89, 0.37, 6.39], [3.91, 6.19, 2.45], [8.18, 1.1, 0.8], [1.37, 9.42, 8.34], [4.5, 5.4, 8.37], [7.2, 4.35, 9.15], [0.39, 3.82, 0.56], [4.02, 8.04, 0.65]], "Si": [[7.54, 2.09, 1.91], [2.63, 7.88, 4.77], [5.74, 4.24, 4.73], [3.01, 5.65, 9.0], [4.22, 6.45, 0.87], [0.73, 1.72, 5.46], [1.9, 9.94, 6.88], [6.28, 8.8, 9.58]], "Zn": [[8.66, 6.19, 6.44], [8.78, 3.42, 4.85], [7.4, 5.3, 0.04], [3.78, 9.44, 2.08], [2.26, 3.39, 10.63], [5.34, 7.19, 3.93], [10.57, 2.09, 10.06], [0.15, 5.83, 4.94], [9.01, 7.54, 10.23], [7.85, 0.7, 9.65], [9.45, 8.83, 4.44], [0.43, 7.14, 8.14], [1.87, 0.4, 0.48], [9.64, 0.73, 7.34], [0.64, 4.09, 7.55], [8.31, 0.57, 4.8], [10.63, 9.54, 9.67], [5.26, 3.95, 1.78], [3.62, 2.66, 6.05], [3.0, 1.02, 8.61]]}}, "density": {"method": "The volume that VASP's r²SCAN+rVV10 gave after the learned potential's quench.", "known_error": "It was 4% from the measured density (root mean square) in 45 oxide glasses and dense films.", "g_per_cm3": 5.33}, "thermal_conductivity": {"method": "Calculated by the harmonic theory of Allen and Feldman, in r²SCAN+rVV10 without spin, by our plane-wave PAW DFT code. That relaxed the cell's atoms again at its volume, to 0.003 eV/Å, and found its force constants by perturbation theory, at 500 eV and Γ. They were interpolated to 4×4×4 wavevectors, with the long-ranged forces of the Born charges. A mode's diffusivity sums its couplings to the others by the heat flux, and we gave that sum's delta function a Gaussian's standard deviation of 1 meV, which is four spacings of the lower half of the modes. The modes have Bose–Einstein statistics, and the structure is frozen at every temperature. Anharmonicity, the long free paths of sound waves, any electrons' heat and a film's interfaces are left out.", "known_error": "It usually reads low, and it failed its check on films. For about 55 bulk oxide glasses at room temperature, it gave a median 0.8 of the measured value, and 0.65 to 1.1 for eight in ten. About a quarter of those were measured as diffusivities, which we multiplied by our own heat capacities. For 19 oxide and nitride films the median was 0.8 too, but that range was 0.5 to 1.6, and it predicted the changes between one laboratory's films no better than assuming none. In–Zn and In–Ga–Zn oxides read 0.45 to 0.75, and no oxide of Hf or Zr could be checked. Other temperatures are nearly unchecked, and the cold values can be much lower still, as Si₃N₄'s was at 100 K.", "at_300_k_w_per_m_k": 0.764, "along_x_y_and_z_at_300_k_w_per_m_k": [0.767, 0.754, 0.77], "by_temperature_w_per_m_k": {"100 K": 0.457, "150 K": 0.587, "200 K": 0.67, "250 K": 0.726, "300 K": 0.764, "400 K": 0.811, "500 K": 0.837, "600 K": 0.853}}, "dielectric_response": {"method": "Perturbation theory in r²SCAN+rVV10 by our DFT code, on a shifted 2×2×2 mesh, with the ions' part from the harmonic modes at Γ. One soft mode can dominate that part in a cell.", "known_error": "These weren't themselves checked against measurements. In 356 oxide cells both constants were a median 2% above those of a method in VASP, whose static constant erred by about 25% against measured oxides. That one was 1.6 to 1.8 times too high for five of nine films with much La or Zr, and only 0.4 to 0.6 of the four highest measured constants, those of Nb₂O₅, SrTa₂O₆, LaLuO₃ and a bismuth borate.", "electronic_dielectric_constant": 3.73, "static_dielectric_constant": 13.4, "mean_born_charges_e": {"Ga": 2.86, "In": 3.23, "O": -1.97, "Si": 3.24, "Zn": 2.16}}, "run_times": ["r²SCAN+rVV10 relaxation, perturbation theory with a field and Allen–Feldman sums in our DFT code (104 atoms): 601 s on 16 vCPUs (AMD EPYC)."]}